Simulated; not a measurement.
{"formula": "Tl2Rh2USe6", "space_group": "C2/m", "property": "magnetic ground state among collinear orders", "method": {"name": "r²SCAN+rVV10", "program": "dft", "known_error": "On compounds of Ce, Yb and the actinides in our tests, it told rightly whether a magnet has a net moment or is an antiferromagnet in 29 of 41, and gave moments to 30 of 43 that have no magnetic order. Its competing phases and elements may have used any of our builds. Put on one zero, their energies agreed within 0.13 meV per atom in nine of ten, but about one magnetic run in fifty ended in another state."}, "notes": ["The moments are spins alone, and a site's is that within a sphere whose radius is about 0.4 of its atom's shortest bond.", "A label such as Se1 counts that element's sites, in the structure's order.", "The values with spin–orbit coupling rest on a further run, with no atom moved and the spins started along c. All the others leave it out. A small change in an actinide's spin doesn't show that the coupling matters little.", "The polarisation is averaged over about 0.1 eV.", "A partly filled 5f shell has several states in r²SCAN, and a calculation can end in one that is up to 0.1 eV per atom above the lowest, with another gap and another ranking of the magnetic orders.", "The moments on uranium are the spins alone, without the orbital moment, which opposes the spin and is usually as large or larger. The real moments on uranium, and their order, may be quite different, or they may vanish.", "r²SCAN+rVV10 can give a metal moments that are too large, or that the real one lacks, and can choose the wrong order."], "caution": "Some of these results are doubtful; see the notes after them.", "structure": {"cell": {"a": 6.355, "b": 11.102, "c": 8.121, "beta": 103.01}, "sites": [["Tl", "4g", 0, 0.1511, 0], ["Rh", "4h", 0, 0.3336, 0.5], ["U", "2c", 0, 0, 0.5], ["Se", "4i", 0.3175, 0, 0.3088], ["Se", "8j", 0.2378, 0.1835, 0.6909]], "relaxed_in": "r²SCAN+rVV10", "starting_structure": "a calculated one from the Alexandria database"}, "values": {"magnetic_order": "ferromagnetic", "kind_of_order_is_decided_in_this_method": true, "net_moment_μB_per_formula_unit": 1.95, "magnetisation_T": 0.081, "site_moments_μB": {"Rh": 0.08, "U": 1.8, "Se1": -0.05, "Se2": -0.04}, "spin_polarisation_at_fermi_level_percent": 61, "with_spin_orbit": {"sizes_of_spin_moments_μB": {"U": 1.61}, "net_spin_moment_μB_per_formula_unit": 1.77}, "without_it_on_the_same_k_points": {"sizes_of_spin_moments_μB": {"U": 1.81}, "net_spin_moment_μB_per_formula_unit": 2.0}, "list_of_orders": [{"order": "spins opposed in all of the U–U pairs at 6.35 Å, half at 6.40 Å and none at 8.12 Å", "energy_meV_per_magnetic_atom": -5.1}, {"order": "spins opposed in all of the U–U pairs at 6.35 Å, half at 6.40 Å and all at 8.12 Å", "energy_meV_per_magnetic_atom": -4.0}, {"order": "parallel spins", "energy_meV_per_magnetic_atom": 0}, {"order": "spins opposed in none of the U–U pairs at 6.35 Å, none at 6.40 Å and all at 8.12 Å", "energy_meV_per_magnetic_atom": 2.0}]}, "ground_state": {"method": "r²SCAN+rVV10", "program": "dft", "energy_above_hull_meV_per_atom": 36}, "notes_on_the_results": {"notes": ["By their coarse meshes of k-points, the list's energies can be several meV off.", "This is the lowest state found from seven collinear starts. The list's distances and energies, per U, are from rougher runs with fewer k-points, on the structure relaxed from parallel spins. With the two compared states relaxed and with the full k-points, the best other state lies 7.6 meV per U higher. The list leaves out further states, from +2.6 up.", "It isn't a half-metal: the minority spin has a gap of 0.74 eV, but the Fermi level lies 0.08 eV above it. r²SCAN puts the filled 5f levels of uranium too high and the empty ones too low, which can close a gap, and then makes its magnetic order and spin polarisation unreliable.", "Spin–orbit coupling takes the ground state's density of states at the Fermi level from 0.27 to 0.50 per eV per atom."]}}